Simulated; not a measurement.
{"formula": "Ce3TiSb5", "space_group": "P6_3/mcm", "property": "orbital make-up of the electronic states", "method": {"name": "r²SCAN+rVV10, with Löwdin's projections of the states", "program": "our DFT code", "known_error": "In our tests on 61 crystals, our DFT code and VASP agreed within 0.05 eV on a centre and 1 point on a share nine times in ten, but another choice of orbitals often changes a share by 10 to 60% of itself, and typically moves a centre by 0.1 eV, or by 0.3 for an early metal's d and 0.7 for a metal's p."}, "notes": ["Our DFT code projects the states on free atoms' orbitals, made orthogonal by Löwdin's method, and our own script averages over energy, so counts and shares are approximate.", "A shell's centre is the mean energy of the middle 80% of its filled states, over all its element's atoms, and its marks are the means around their 10% and 90% points. Its count includes its share of the bonds, so a formally empty shell has one too.", "Energies are from the Fermi level, and states are counted down to −12 eV, or −17 for Ce 5d, Ti 3d, Sb 5s and Sb 5p. A shell may have gaps between its marks, so its centre is a mean and needn't be a level. Weight in a distant band can pull a mark far out, and the centre too.", "Densities of states are of both spins, and are converged to about 5%, except beside narrow peaks and in dips. Those at the Fermi level are averaged over about 0.1 eV, so beside a steep edge they take in its tail.", "The rest of the states lies in shells that aren't named, such as most elements' outer s, or in no orbital, as between the atoms. Most metals' empty p shells aren't projected on, so their neighbours' counts and shares take in part of that weight.", "The d shell of Ce is wide enough to take in part of the neighbours' states, so its weight in the filled states and at the Fermi level can be too high.", "These states are calculated without spin–orbit coupling, which would split Ce 4f and Sb 5p.", "The remaining notes are on the crystal's structure and ground state.", "r²SCAN leaves the 4f electron of trivalent Ce at the Fermi level, which can make an insulator a metal. A partly filled 4f shell has several states in r²SCAN, and a calculation can end in one that is up to 0.1 eV per atom above the lowest.", "r²SCAN+rVV10 can give a metal moments that are too large, or that the real one lacks, and can choose the wrong order."], "caution": "The crystal's structure or ground state is in some doubt; see the notes after the results.", "structure": {"cell": {"a": 9.429, "c": 6.217}, "sites": [["Ce", "6g", 0.3833, 0, 0.25], ["Ti", "2b", 0, 0, 0], ["Sb", "4d", "1/3", "2/3", 0], ["Sb", "6g", 0.7479, 0, 0.25]], "relaxed_in": "r²SCAN+rVV10", "starting_structure": "a measured one from the Crystallography Open Database"}, "values": {"filled_shells": {"Ce 5d": {"electrons_per_atom": 2.2, "centre_eV": null, "lower_mark_eV": null, "upper_mark_eV": -1.0}, "Ce 4f": {"electrons_per_atom": 1.2, "centre_eV": -0.46, "lower_mark_eV": -1.7, "upper_mark_eV": -0.1}, "Ti 3d": {"electrons_per_atom": 2.9, "centre_eV": -1.93, "lower_mark_eV": -4.7, "upper_mark_eV": -0.5}, "Sb 5s": {"electrons_per_atom": 1.5, "centre_eV": -9.34, "lower_mark_eV": -10.4, "upper_mark_eV": -6.6}, "Sb 5p": {"electrons_per_atom": 3.5, "centre_eV": -2.61, "lower_mark_eV": -4.4, "upper_mark_eV": -0.9}}, "states_at_the_fermi_level_per_eV_per_atom": 0.57, "mean_states_per_eV_per_atom_in_ranges_from_the_fermi_level": {"−1.5 to 0 eV": 0.75, "−0.3 to 0 eV": 0.86, "0 to 0.3 eV": 0.47, "0 to 1.5 eV": 2.03}, "shares_at_the_fermi_level_percent": {"Ce 4f": 42, "Sb 5p": 27, "Ti 3d": 15, "Ce 5d": 13, "Sb 5s": 1, "the rest": 2}, "states_at_the_fermi_level_per_eV_per_atom_of_its_element": {"Ce 5d": 0.22, "Ce 4f": 0.72, "Ti 3d": 0.75, "Sb 5s": 0.009, "Sb 5p": 0.28}}, "ground_state": {"method": "r²SCAN+rVV10", "program": "our DFT code", "energy_above_hull_meV_per_atom": 0, "magnetic_order": "ferromagnetic", "kind_of_order_is_decided_in_this_method": false}, "notes_on_the_results": {"notes": ["Part of Ce 5d lies far down, among the s bands, which pull its lower mark down to −8.6 eV, and can pull its centre too, which comes out at −3.02 eV, so neither is given as a value.", "Within 1.5 eV of the Fermi level the density of states, per eV and atom and averaged over about 0.1 eV, is highest (6.21) at the upper end of that range. Within 1.5 eV of the Fermi level it is lowest (0.45) at +0.25 eV.", "The remaining notes are on the crystal's structure and ground state.", "The magnetic order is undecided, since the lowest states are too close to rank with confidence."]}, "run_times": {"this_property": ["Our DFT code, r²SCAN+rVV10 single point with density of states (18 atoms, 150 k-points, 704-point k-mesh for the density of states, spin-polarised): 1.9 min on 16 vCPUs (AMD EPYC)."]}}